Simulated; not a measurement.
{"formula": "Sr2CdTeO6", "space_group": "P2_1/c", "property": "spin–orbit splittings at the band edges", "method": {"name": "r²SCAN with spin–orbit coupling", "program": "dft", "known_error": "In our tests on 11 semiconductors with no atom heavier than tellurium, r²SCAN's split-off energies were typically 5% under the measured ones (in Carrier and Wei, arXiv:cond-mat/0403409), while its gaps are usually too narrow, and its spin splittings have had only one test against measurement (Sakano et al., arXiv:1205.3005)."}, "notes": ["The bands, and so the gap, were made self-consistent with spin–orbit coupling, with no atom moved.", "The crystal has an inversion, which with time reversal keeps every level twofold, so no band's spins are split.", "Coordinates of k are in the reciprocal axes of the conventional cell.", "The remaining notes are on the crystal's structure and ground state.", "The gap in r²SCAN is typically 20 to 30% too narrow, by our tests."], "structure": {"cell": {"a": 5.77, "b": 5.847, "c": 10.006, "beta": 125.3}, "sites": [["Sr", "4e", 0.2409, 0.0397, 0.7494], ["Cd", "2a", 0, 0, 0], ["Te", "2d", 0.5, 0, 0.5], ["O", "4e", 0.1927, 0.1903, 0.4613], ["O", "4e", 0.2685, 0.7318, 0.4544], ["O", "4e", 0.351, 0.0253, 0.2711]], "relaxed_in": "r²SCAN", "starting_structure": "a calculated one from the Open Quantum Materials Database"}, "values": {"r²SCAN_gap_without_the_coupling_eV": 2.56, "r²SCAN_gap_with_the_coupling_eV": 2.55, "valence_top_at": "zone-boundary point k = (0.5, 0.5, −0.5)", "conduction_bottom_at": "Γ", "valence_spin_splitting_meV": 0, "valence_spin_splitting_coefficient_α_eV_Å": 0, "conduction_spin_splitting_meV": 0, "conduction_spin_splitting_coefficient_α_eV_Å": 0}, "measured": ["Measured: band gap 3.8 eV (powder, diffuse reflectance)."], "ground_state": {"method": "r²SCAN", "program": "dft", "energy_above_hull_meV_per_atom": 0, "magnetic_order": "none"}, "notes_on_the_results": {"notes": ["Without the coupling, neither edge is a threefold level that lies clear of the other bands, so no split-off energy is given."]}, "run_times": {"this_property": ["r²SCAN+SOC single point with band energies (20 atoms, 36 k-points, with a search for the band edges over many further k-points): 21 s on 16 vCPUs (AMD EPYC)."]}}